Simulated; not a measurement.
{"formula": "Au", "space_group": "Fm-3m", "property": "relaxed structure and ground state", "method": {"name": "optB86b-vdW", "program": "VASP 6.6.1", "in_general": "The crystal is relaxed with density functional theory in VASP, a plane-wave PAW code, using optB86b-vdW, a nonlocal van der Waals functional, with spin. DFT starts from a learned potential's guess (PET-MAD or PET-OMat) where that lies near the starting structure, and from the starting structure too where the guess goes far. A few collinear magnetic orders are tried wherever a moment survives, and the relaxation keeps the starting symmetry unless such an order lowers it. All this is at 0 K, for perfectly ordered crystals, without zero-point energy, spin–orbit coupling or a Hubbard U. VASP gives the energies, forces and stresses, and our own optimiser moves the atoms and the cell, with the stress corrected for the finite cutoff."}, "structure": {"cell": {"a": 4.121}, "sites": [["Au", "4a", 0, 0, 0]], "relaxed_in": "optB86b-vdW", "starting_structure": "a measured one from the Crystallography Open Database", "before_relaxation": {"space_group": "Fm-3m", "cell": {"a": 4.072}, "sites": [["Au", "4a", 0, 0, 0]]}}, "values": {"volume_Å3_per_atom": 17.5, "density_g_per_cm3": 18.69, "formation_energy_eV_per_atom": 0.0, "band_gap_eV": 0.0, "magnetic_order": "none"}, "measured": ["Measured at 293 K: a = 4.072 Å (Suh et al., Journal of Materials Science, 1988; COD 9013035). The relaxed volume is 3.6% larger."], "notes_on_the_results": {"notes": ["Relaxed Au: space group Fm-3m, 1 atom in the primitive cell, 17.50 Å³ per atom, 18.69 g/cm³", "Neighbours: Au has 12 Au at 2.91 Å [cuboctahedron].", "Formation energy: 0.000 eV per atom, from fcc Au (space group Fm-3m).", "Magnetism: no moments. No lower state came from starting with parallel spins.", "Band gap (optB86b-vdW): none, so it is a metal. The density of states at the Fermi level, averaged over about 0.1 eV, is 0.28 per eV per atom."]}, "run_times": {"this_calculation": ["VASP, optB86b-vdW single point, 3 runs (1 atom, light settings): from 12 s (13×13×13 k-mesh, spin-polarised) to 19 s (6×6×6 k-mesh, spin-polarised) on 16 vCPUs, summing to 43 s.", "The learned potential PET-OMat, finite-difference Hessian to precondition DFT's relaxation, 2 runs (1 atom): 8 to 10 s each on 4 vCPUs (AMD EPYC).", "VASP, optB86b-vdW relaxation, 2 runs (1 atom, 3 steps): 28 s (14×14×14 k-mesh) and 36 s (18×18×18 k-mesh) on 16 vCPUs.", "VASP, optB86b-vdW single point with band energies (1 atom, 14×14×14 k-mesh, bands at 199 k-points): 18 s on 16 vCPUs (AMD EPYC).", "Together these used 35 vCPU-minutes."]}}